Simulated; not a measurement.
{"formula": "C12H16I3KMnO15", "space_group": "P1", "property": "electric field gradients and quadrupole couplings", "method": {"name": "r²SCAN+U+rVV10 (U = 1.7 eV on Mn)", "program": "dft", "known_error": "In our tests on 74 crystals, none a known magnet or with a U, 83 quadrupole couplings lay typically 10% from the measured ones, but small ones can be far off, and in four salts with nearly degenerate d orbitals Fe's Mössbauer splittings were mostly 1.6 to 3 times too large."}, "notes": ["The gradients are for atoms at rest. Vzz is the tensor's principal value of largest size. A coupling is the size of eQVzz/h, for the isotope's tabulated quadrupole moment Q (Stone, IAEA, INDC(NDS)-0833, 2021). A site's number counts its element's sites in the structure's order.", "Spin–orbit coupling is left out, which can move the gradients at and beside I. In our tests it moved some heavy elements' by next to nothing, and Bi's in Bi₂Se₃ by over half.", "The gradients are those of the magnetic state, whose order, uneven filling of the orbitals or slight distortion can give a site a gradient or an asymmetry that the structure's symmetry forbids. Where it makes a site's atoms differ, the largest is given. An NQR line leaves out the hyperfine field of that order, which would split it.", "Our tests had no ²H. Where water or a CH₃, NH₃ or NH₄ group turns, a measured coupling is an average, and can be far smaller.", "The remaining notes are on the crystal's structure and ground state.", "In our tests on oxides of divalent Mn or Ni, the gap in r²SCAN with a U was mostly too narrow, by up to 1.8 eV.", "With spin–orbit coupling a gap in r²SCAN+U+rVV10 is usually too narrow, so it needn't be nearer the real one than the gap without.", "r²SCAN+U+rVV10 can choose the wrong magnetic order, or give one to a crystal that really has none."], "caution": "Some of these results are doubtful; see the notes after them.", "values": {"sites": {"K": {"Vzz_1e21_V_per_m2": -2.49, "asymmetry": 0.63, "isotope": "39K", "quadrupole_coupling_size_MHz": 3.63, "highest_NQR_line_MHz": 1.93}, "Mn": {"Vzz_1e21_V_per_m2": -3.09, "asymmetry": 0.52, "isotope": "55Mn", "quadrupole_coupling_size_MHz": 24.7, "highest_NQR_line_MHz": 7.06}, "H1": {"Vzz_1e21_V_per_m2": 2.62, "asymmetry": 0.17, "isotope": "2H", "quadrupole_coupling_size_MHz": 0.181, "highest_NQR_line_MHz": 0.143}, "H2": {"Vzz_1e21_V_per_m2": 3.6, "asymmetry": 0.13, "isotope": "2H", "quadrupole_coupling_size_MHz": 0.249, "highest_NQR_line_MHz": 0.195}, "H3": {"Vzz_1e21_V_per_m2": 2.67, "asymmetry": 0.06, "isotope": "2H", "quadrupole_coupling_size_MHz": 0.184, "highest_NQR_line_MHz": 0.141}, "H4": {"Vzz_1e21_V_per_m2": 3.52, "asymmetry": 0.13, "isotope": "2H", "quadrupole_coupling_size_MHz": 0.243, "highest_NQR_line_MHz": 0.19}, "H5": {"Vzz_1e21_V_per_m2": 2.62, "asymmetry": 0.05, "isotope": "2H", "quadrupole_coupling_size_MHz": 0.181, "highest_NQR_line_MHz": 0.138}, "H6": {"Vzz_1e21_V_per_m2": 3.3, "asymmetry": 0.15, "isotope": "2H", "quadrupole_coupling_size_MHz": 0.228, "highest_NQR_line_MHz": 0.18}, "H7": {"Vzz_1e21_V_per_m2": 3.34, "asymmetry": 0.16, "isotope": "2H", "quadrupole_coupling_size_MHz": 0.231, "highest_NQR_line_MHz": 0.182}, "H8": {"Vzz_1e21_V_per_m2": 2.52, "asymmetry": 0.08, "isotope": "2H", "quadrupole_coupling_size_MHz": 0.174, "highest_NQR_line_MHz": 0.134}, "H9": {"Vzz_1e21_V_per_m2": 3.74, "asymmetry": 0.1, "isotope": "2H", "quadrupole_coupling_size_MHz": 0.258, "highest_NQR_line_MHz": 0.2}, "H10": {"Vzz_1e21_V_per_m2": 2.54, "asymmetry": 0.07, "isotope": "2H", "quadrupole_coupling_size_MHz": 0.176, "highest_NQR_line_MHz": 0.135}, "H11": {"Vzz_1e21_V_per_m2": 2.6, "asymmetry": 0.06, "isotope": "2H", "quadrupole_coupling_size_MHz": 0.179, "highest_NQR_line_MHz": 0.137}, "H12": {"Vzz_1e21_V_per_m2": 3.15, "asymmetry": 0.15, "isotope": "2H", "quadrupole_coupling_size_MHz": 0.218, "highest_NQR_line_MHz": 0.172}, "H13": {"Vzz_1e21_V_per_m2": 2.54, "asymmetry": 0.07, "isotope": "2H", "quadrupole_coupling_size_MHz": 0.175, "highest_NQR_line_MHz": 0.135}, "H14": {"Vzz_1e21_V_per_m2": 2.6, "asymmetry": 0.21, "isotope": "2H", "quadrupole_coupling_size_MHz": 0.18, "highest_NQR_line_MHz": 0.144}, "H15": {"Vzz_1e21_V_per_m2": 2.58, "asymmetry": 0.07, "isotope": "2H", "quadrupole_coupling_size_MHz": 0.179, "highest_NQR_line_MHz": 0.137}, "H16": {"Vzz_1e21_V_per_m2": 2.48, "asymmetry": 0.08, "isotope": "2H", "quadrupole_coupling_size_MHz": 0.172, "highest_NQR_line_MHz": 0.132}, "C1": {"Vzz_1e21_V_per_m2": 3.79, "asymmetry": 0.32}, "C2": {"Vzz_1e21_V_per_m2": 3.11, "asymmetry": 0.59}, "C3": {"Vzz_1e21_V_per_m2": 3.33, "asymmetry": 0.39}, "C4": {"Vzz_1e21_V_per_m2": 3.61, "asymmetry": 0.27}, "C5": {"Vzz_1e21_V_per_m2": 4.62, "asymmetry": 0.21}, "C6": {"Vzz_1e21_V_per_m2": 3.84, "asymmetry": 0.93}, "C7": {"Vzz_1e21_V_per_m2": -3.78, "asymmetry": 0.97}, "C8": {"Vzz_1e21_V_per_m2": 3.64, "asymmetry": 0.32}, "C9": {"Vzz_1e21_V_per_m2": 4.97, "asymmetry": 0.15}, "C10": {"Vzz_1e21_V_per_m2": 3.16, "asymmetry": 0.35}, "C11": {"Vzz_1e21_V_per_m2": 3.94, "asymmetry": 0.25}, "C12": {"Vzz_1e21_V_per_m2": 3.09, "asymmetry": 0.7}, "O1": {"Vzz_1e21_V_per_m2": -16.8, "asymmetry": 0.91, "isotope": "17O", "quadrupole_coupling_size_MHz": 10.4, "highest_NQR_line_MHz": 2.79}, "O2": {"Vzz_1e21_V_per_m2": -11.7, "asymmetry": 0.64, "isotope": "17O", "quadrupole_coupling_size_MHz": 7.25, "highest_NQR_line_MHz": 2.04}, "O3": {"Vzz_1e21_V_per_m2": -11.8, "asymmetry": 0.66, "isotope": "17O", "quadrupole_coupling_size_MHz": 7.29, "highest_NQR_line_MHz": 2.04}, "O4": {"Vzz_1e21_V_per_m2": -16.6, "asymmetry": 0.93, "isotope": "17O", "quadrupole_coupling_size_MHz": 10.3, "highest_NQR_line_MHz": 2.75}, "O5": {"Vzz_1e21_V_per_m2": -10.4, "asymmetry": 0.87, "isotope": "17O", "quadrupole_coupling_size_MHz": 6.45, "highest_NQR_line_MHz": 1.74}, "O6": {"Vzz_1e21_V_per_m2": 16.4, "asymmetry": 0.99, "isotope": "17O", "quadrupole_coupling_size_MHz": 10.1, "highest_NQR_line_MHz": 2.69}, "O7": {"Vzz_1e21_V_per_m2": -12.9, "asymmetry": 0.2, "isotope": "17O", "quadrupole_coupling_size_MHz": 7.97, "highest_NQR_line_MHz": 2.37}, "O8": {"Vzz_1e21_V_per_m2": -13.9, "asymmetry": 0.77, "isotope": "17O", "quadrupole_coupling_size_MHz": 8.62, "highest_NQR_line_MHz": 2.37}, "O9": {"Vzz_1e21_V_per_m2": -17.4, "asymmetry": 0.82, "isotope": "17O", "quadrupole_coupling_size_MHz": 10.8, "highest_NQR_line_MHz": 2.93}, "O10": {"Vzz_1e21_V_per_m2": 13.8, "asymmetry": 0.44, "isotope": "17O", "quadrupole_coupling_size_MHz": 8.55, "highest_NQR_line_MHz": 2.48}, "O11": {"Vzz_1e21_V_per_m2": -16.0, "asymmetry": 0.94, "isotope": "17O", "quadrupole_coupling_size_MHz": 9.92, "highest_NQR_line_MHz": 2.65}, "O12": {"Vzz_1e21_V_per_m2": 14.2, "asymmetry": 0.49, "isotope": "17O", "quadrupole_coupling_size_MHz": 8.81, "highest_NQR_line_MHz": 2.53}, "O13": {"Vzz_1e21_V_per_m2": -14.4, "asymmetry": 0.04, "isotope": "17O", "quadrupole_coupling_size_MHz": 8.9, "highest_NQR_line_MHz": 2.67}, "O14": {"Vzz_1e21_V_per_m2": 15.6, "asymmetry": 0.89, "isotope": "17O", "quadrupole_coupling_size_MHz": 9.67, "highest_NQR_line_MHz": 2.61}, "O15": {"Vzz_1e21_V_per_m2": -11.8, "asymmetry": 0.55, "isotope": "17O", "quadrupole_coupling_size_MHz": 7.28, "highest_NQR_line_MHz": 2.07}, "I1": {"Vzz_1e21_V_per_m2": 79.6, "asymmetry": 0.02, "Vzz_axis": "towards a neighbouring I", "isotope": "127I", "quadrupole_coupling_size_MHz": 1325, "highest_NQR_line_MHz": 397}, "I2": {"Vzz_1e21_V_per_m2": 57.7, "asymmetry": 0.32, "Vzz_axis": "towards a neighbouring I", "isotope": "127I", "quadrupole_coupling_size_MHz": 960, "highest_NQR_line_MHz": 282}, "I3": {"Vzz_1e21_V_per_m2": 145, "asymmetry": 0.05, "Vzz_axis": "towards a neighbouring I", "isotope": "127I", "quadrupole_coupling_size_MHz": 2419, "highest_NQR_line_MHz": 725}}}, "structure": {"cell": {"a": 5.752, "b": 9.037, "c": 10.891, "alpha": 92.43, "beta": 92.36, "gamma": 97.21}, "sites": [["K", "1a", -0.0027, 0.0049, -0.003], ["Mn", "1a", 0.6181, 0.0968, 0.7326], ["H", "1a", 0.0656, 0.0039, 0.6996], ["H", "1a", 0.0844, 0.6407, 0.9173], ["H", "1a", 0.1377, 0.6528, 0.7157], ["H", "1a", 0.1423, 0.0216, 0.2883], ["H", "1a", 0.1585, 0.2713, 0.3025], ["H", "1a", 0.2701, 0.3443, 0.0066], ["H", "1a", 0.3975, 0.3648, 0.8149], ["H", "1a", 0.4405, 0.4218, 0.1883], ["H", "1a", 0.4835, 0.9571, 0.9577], ["H", "1a", 0.5043, -0.0106, 0.3936], ["H", "1a", 0.523, 0.3284, 0.4207], ["H", "1a", 0.463, 0.1324, 0.9658], ["H", "1a", 0.7054, 0.4957, 0.9132], ["H", "1a", 0.8357, 0.0858, 0.5025], ["H", "1a", 0.8011, 0.491, 0.6389], ["H", "1a", 0.9078, 0.7943, 0.5909], ["C", "1a", 0.2671, 0.0739, 0.5169], ["C", "1a", 0.303, 0.2167, 0.2678], ["C", "1a", 0.4292, 0.3013, 0.1663], ["C", "1a", 0.4975, 0.0923, 0.4499], ["C", "1a", 0.5049, 0.223, 0.3657], ["C", "1a", 0.6127, 0.7616, 0.7022], ["C", "1a", 0.6755, 0.2579, 0.1806], ["C", "1a", 0.738, 0.4366, 0.8268], ["C", "1a", 0.7788, 0.5484, 0.7274], ["C", "1a", 0.8719, 0.8036, 0.6893], ["C", "1a", 0.9555, 0.3576, 0.8464], ["C", "1a", 0.9758, 0.6788, 0.7549], ["O", "1a", 0.0091, 0.7207, 0.8812], ["O", "1a", 0.0809, 0.0391, 0.4531], ["O", "1a", 0.1417, 0.4362, 0.8874], ["O", "1a", 0.2263, 0.0696, 0.2213], ["O", "1a", 0.2799, 0.0951, 0.6325], ["O", "1a", 0.3373, 0.2629, 0.0467], ["O", "1a", 0.4676, 0.8482, 0.7046], ["O", "1a", 0.484, 0.0465, 0.9104], ["O", "1a", 0.5437, 0.3293, 0.7896], ["O", "1a", 0.5605, 0.6168, 0.7147], ["O", "1a", 0.6896, 0.1159, 0.5377], ["O", "1a", 0.7177, 0.2216, 0.2966], ["O", "1a", 0.8155, 0.2512, 0.1017], ["O", "1a", 0.9282, 0.9493, 0.7392], ["O", "1a", 0.9373, 0.2208, 0.8185], ["I", "1a", 0.2183, 0.5984, 0.4385], ["I", "1a", 0.498, 0.7347, 0.0816], ["I", "1a", 0.8716, 0.6737, 0.2626]], "relaxed_in": "r²SCAN+U+rVV10 (U = 1.7 eV on Mn)", "starting_structure": "a measured one from the Crystallography Open Database"}, "ground_state": {"method": "r²SCAN+U+rVV10", "program": "dft", "energy_above_hull_meV_per_atom": 160, "magnetic_order": "ferromagnetic", "kind_of_order_is_decided_in_this_method": false}, "notes_on_the_results": {"notes": ["By Löwdin's projections, I1's p orbital along the axis of Vzz holds 1.40 electrons, and the two across it 1.96 each on average; I2's p orbital along the axis of Vzz holds 1.52 electrons, and the two across it 1.93 each on average; I3's p orbital along the axis of Vzz holds 1.06 electrons, and the two across it 1.97 each on average. These counts move charge from anions to cations, so they compare only between sites with like neighbours, and to about 0.03 electron. In our tests such counts followed large changes of a gradient, but not always those of about 10%.", "Where the asymmetry is near 1, Vzz's sign and axis say little.", "The remaining notes are on the crystal's structure and ground state.", "The magnetic order is undecided, since the lowest states are too close to rank with confidence."]}, "run_times": {"this_property": ["r²SCAN+U+rVV10 single point with electric field gradients (48 atoms, 80 k-points, spin-polarised): 2.5 min on 16 vCPUs (AMD EPYC).", "r²SCAN+U+rVV10 single point (48 atoms, 80 k-points, spin-polarised): 3.4 min on 16 vCPUs (AMD EPYC).", "Together these used 94 vCPU-minutes."]}}